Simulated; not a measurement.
{"formula": "BaSr3Ti4O12", "space_group": "P4/mmm", "property": "refractive index and optical absorption", "method": {"name": "r²SCAN by independent particles, moved to HSE06's gap, without excitons, local fields, phonons or spin–orbit coupling", "program": "dft", "known_error": "In our tests on 54 crystals with direct gaps over 1.2 eV, it missed the refractive index measured below the gap by 3% on average, while Abbe numbers were about a quarter too high, and absorption near the edge was often only half the measured."}, "notes": ["The onsets share the error of HSE06's gap. In our tests on 25 oxides of early transition metals to which it gave 2 to 4 eV, HSE06 missed the measured gap, mostly an edge of absorption, by 0.4 eV on average, and was usually too wide.", "The remaining notes are on the crystal's structure and ground state.", "The gap in r²SCAN is typically 20 to 30% too narrow, by our tests."], "structure": {"cell": {"a": 3.929, "c": 15.716}, "sites": [["Ba", "1a", 0, 0, 0], ["Sr", "1b", 0, 0, 0.5], ["Sr", "2g", 0, 0, 0.2524], ["Ti", "2h", 0.5, 0.5, 0.1288], ["Ti", "2h", 0.5, 0.5, 0.3762], ["O", "1c", 0.5, 0.5, 0], ["O", "1d", 0.5, 0.5, 0.5], ["O", "2h", 0.5, 0.5, 0.2522], ["O", "4i", 0, 0.5, 0.1305], ["O", "4i", 0, 0.5, 0.3762]], "relaxed_in": "r²SCAN", "starting_structure": "a calculated one from the Materials Project"}, "values": {"refractive_index_at_long_wavelengths": 2.25, "electronic_permittivity": 5.04, "refractive_index_at_589_nm": 2.34, "birefringence_at_long_wavelengths": 0.001, "birefringence_at_589_nm": 0.002, "abbe_number": 18, "onset_of_direct_absorption_at_1_per_μm_eV": 3.64, "onset_above_band_gap_eV": 0.36, "onset_of_direct_absorption_at_10_per_μm_eV": 4.0, "direct_absorption_at_589_nm_per_μm": 0, "efficiency_of_an_ideal_solar_cell_0.5_μm_thick_by_direct_absorption_percent": 0.7}, "ground_state": {"method": "r²SCAN", "program": "dft", "energy_above_hull_meV_per_atom": 4, "magnetic_order": "none"}, "notes_on_the_results": {"notes": ["Every transition is moved up by 1.10 eV, which makes the least direct gap 3.55 eV, as in HSE06. The band gap in HSE06 is 3.29 eV, and without phonons nothing is absorbed between the two.", "The transition across r²SCAN's least direct gap, at X, is forbidden or nearly so: its Kane energy 2|p|²/m is under 0.01 eV. The first transition at that point whose mean Kane energy is 1 eV or more lies 0.66 eV higher.", "The polarisations' onsets lie close together: their spread, from where one reaches 1 per μm to where all do, is 0.01 eV.", "Up to 11 eV, the mean ε₂, smoothed, has peaks of 8.5 at 5.8 eV and 4.4 at 9.0 eV."]}, "run_times": {"this_property": ["HSE06 single point with band energies (20 atoms, 36 k-points, bands at 3 k-points): 20 s on 16 vCPUs (AMD EPYC).", "r²SCAN single point with independent-particle optics, 2 runs (20 atoms, 64 k-points): 19 s (1 k-point for the optics, 68 empty bands) and 4.8 min (95 empty bands) on 4 vCPUs (AMD EPYC).", "Together these used 26 vCPU-minutes."]}}